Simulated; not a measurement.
{"formula": "CaZrO3", "space_group": "R3c", "property": "orbital make-up of the electronic states", "method": {"name": "r²SCAN, with Löwdin's projections of the states", "program": "our DFT code", "known_error": "In our tests on 61 crystals, our DFT code and VASP agreed within 0.05 eV on a centre and 1 point on a share nine times in ten, but another choice of orbitals often changes a share by 10 to 60% of itself, and typically moves a centre by 0.1 eV, or by 0.3 for an early metal's d and 0.7 for a metal's p."}, "notes": ["Our DFT code projects the states on free atoms' orbitals, made orthogonal by Löwdin's method, and our own script averages over energy, so counts and shares are approximate.", "A shell's centre is the mean energy of the middle 80% of its filled states, over all its element's atoms, and its marks are the means around their 10% and 90% points. Its count includes its share of the bonds, so a formally empty shell has one too.", "What a shell has below the lowest energy that is counted, as in the 2s bands of N, O and F, is left out, so its count can be short.", "Energies are from the valence-band top, and states are counted down to −12 eV. A shell may have gaps between its marks, so its centre is a mean and needn't be a level. Weight in a distant band can pull a mark far out, and the centre too.", "The shares of the highest filled and the lowest empty state are means over any states that are degenerate with them. Those within 0.3 eV can differ, since a flatter band nearby can outweigh that state.", "The rest of the states lies in shells that aren't named, such as most elements' outer s, or in no orbital, as between the atoms. Most metals' empty p shells aren't projected on, so their neighbours' counts and shares take in part of that weight.", "The empty d shell of Ca is projected on for the shares, and not for the counts.", "The d shell of Ca is wide enough to take in part of the neighbours' states, so its weight in the filled states can be too high.", "The remaining notes are on the crystal's structure and ground state.", "The gap in r²SCAN is typically 20 to 30% too narrow, by our tests."], "structure": {"cell": {"a": 5.653, "c": 14.361}, "sites": [["Ca", "6a", 0, 0, 0], ["Zr", "6a", 0, 0, 0.2253], ["O", "18b", 0.075, 0.3481, 0.2942]], "relaxed_in": "r²SCAN", "starting_structure": "a calculated one from the Open Quantum Materials Database"}, "values": {"filled_shells": {"Zr 4d": {"electrons_per_atom": 1.8, "centre_eV": -2.49, "lower_mark_eV": -3.3, "upper_mark_eV": -1.1}, "O 2p": {"electrons_per_atom": 5.1, "centre_eV": -1.43, "lower_mark_eV": -3.0, "upper_mark_eV": -0.2}}, "shares_within_0.3_eV_of_the_valence_band_top_percent": {"O 2p": 95, "Ca 3d": 2, "Zr 4d": 1, "the rest": 2}, "shares_within_0.3_eV_of_the_conduction_band_bottom_percent": {"Zr 4d": 82, "Ca 3d": 9, "O 2p": 7, "the rest": 3}, "shares_of_the_highest_filled_state_percent": {"O 2p": 97, "Ca 3d": 1, "the rest": 2}, "shares_of_the_lowest_empty_state_percent": {"Zr 4d": 79, "Ca 3d": 10, "O 2p": 6, "the rest": 5}}, "ground_state": {"method": "r²SCAN", "program": "our DFT code", "energy_above_hull_meV_per_atom": 12, "magnetic_order": "none"}, "notes_on_the_results": {"notes": ["The remaining notes are on the crystal's structure and ground state.", "The crystal lies 12 meV per atom above another structure of this formula, a measured one (COD 1532747) in space group Pnma."]}, "run_times": {"this_property": ["Our DFT code, r²SCAN single point with density of states, 2 runs (10 atoms, 6×6×6 k-mesh, 12×12×12 k-mesh for the density of states): 13 to 14 s each on 16 vCPUs (AMD EPYC).", "Of these, the runs added for the analysis of the shells (methods run: r²SCAN) used 3.5 vCPU-minutes.", "Of these, the runs added for the analysis of the band edges (methods run: r²SCAN) used 3.7 vCPU-minutes.", "A calculation may also rest on runs that weren't added for it."]}}